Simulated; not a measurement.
{"formula": "Pt4Sb3As", "space_group": "P-6m2", "property": "Mössbauer parameters", "of": {"nucleus": "121Sb"}, "method": {"name": "r²SCAN", "program": "dft", "known_error": "In our tests its isomer shifts missed 16 measured ones by 0.5 mm/s on average, and its quadrupole couplings missed 83 measured ones of various elements, three of them Sb's, by 10% in the median."}, "notes": ["The parameters are for atoms at rest. Velocities are for the γ ray of 37.13 keV. The coupling is eQVzz, for the ground level's tabulated quadrupole moment Q of −543 mb (Stone, IAEA, INDC(NDS)-0833, 2021). A site's number counts its element's sites in the structure's order.", "The isomer shift is against InSb, from the density at the nucleus by a straight line that is fitted to the measured shifts of 16 sites. In our tests that line put InSb itself at +0.47 mm/s, and not at zero. How well it ranks similar crystals hasn't been tested.", "Spin–orbit coupling is left out, which can move the gradients at and beside Pt and Sb. In our tests it moved some heavy elements' by next to nothing, and Bi's in Bi₂Se₃ by over half."], "caution": "Some of these results are doubtful; see the notes after them.", "values": {"sites": {"Sb1": {"isomer_shift_mm_per_s": -0.2, "quadrupole_coupling_mm_per_s": -0.48, "Vzz_1e21_V_per_m2": 1.1, "asymmetry": 0, "Vzz_axis": "along c"}, "Sb2": {"isomer_shift_mm_per_s": -0.52, "quadrupole_coupling_mm_per_s": -0.67, "Vzz_1e21_V_per_m2": 1.53, "asymmetry": 0, "Vzz_axis": "along c"}}, "mean_isomer_shift_mm_per_s": -0.41}, "structure": {"cell": {"a": 4.113, "c": 11.017}, "sites": [["Pt", "2g", 0, 0, 0.1264], ["Pt", "2g", 0, 0, 0.3786], ["Sb", "1c", "1/3", "2/3", 0], ["Sb", "2i", "2/3", "1/3", 0.2581], ["As", "1d", "1/3", "2/3", 0.5]], "relaxed_in": "r²SCAN", "starting_structure": "a calculated one, made by putting other elements into a structure from the Materials Project or the Crystallography Open Database and relaxing it with the learned potential PET-OMat"}, "ground_state": {"method": "r²SCAN", "program": "dft", "energy_above_hull_meV_per_atom": 83, "magnetic_order": "none"}, "notes_on_the_results": {"notes": ["At Sb1, a coarser mesh of k-points changes the quadrupole coupling by 0.04 mm/s.", "By Löwdin's projections, Sb1's valence shell holds 1.73 s and 3.26 p electrons, of which the p orbital along the axis of Vzz holds 1.08 electrons, and the two across it 1.09 each on average; Sb2's valence shell holds 1.73 s and 3.21 p electrons, of which the p orbital along the axis of Vzz holds 1.07 electrons, and the two across it 1.07 each on average. These counts move charge from anions to cations, so they compare only between sites with like neighbours, and to about 0.03 electron. In our tests an imbalance of under 0.2 electron followed the gradient poorly. In a few test crystals an s electron was worth about −19 mm/s of shift, and a p electron +1."]}, "run_times": {"this_property": ["r²SCAN single point with electric field gradients (8 atoms, 3,200 k-points): 14 s on 16 vCPUs (AMD EPYC).", "r²SCAN single point with electric field gradients (8 atoms, 1,536 k-points): 51 s on 4 vCPUs (Intel Xeon).", "r²SCAN single point (8 atoms, 720 k-points): 31 s on 4 vCPUs (Intel Xeon).", "Together these used 9.2 vCPU-minutes."]}}